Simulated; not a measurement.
{"formula": "Mg7(HPO4)4(PO4)2", "space_group": "P-1", "property": "Bader charges", "method": {"name": "r²SCAN, with Bader's analysis of the density", "program": "our DFT code", "known_error": "In our tests on over 100 crystals, our DFT code's and VASP's mean charges of an element differed by 0.01 e in the median, and by about 0.3 e at most, in perchlorates, where our DFT code's match a calculation with all the electrons."}, "notes": ["Sites are numbered by element in the order of the structure's list, and are given only where an element's atoms differ by 0.05 e or more.", "A Bader charge is not an oxidation state: in a salt it's usually smaller, and in an alloy it also counts how the atoms share the space.", "Our own script averages the atoms' charges, and gives any maximum of the density on a bond between two like atoms of a non-metal or metalloid to those atoms.", "The remaining notes are on the crystal's structure and ground state.", "The gap in r²SCAN is typically 20 to 30% too narrow, by our tests."], "structure": {"cell": {"a": 6.425, "b": 7.84, "c": 9.431, "alpha": 104.58, "beta": 108.54, "gamma": 101.08}, "sites": [["Mg", "1a", 0, 0, 0], ["Mg", "2i", 0.0534, 0.7108, 0.5142], ["Mg", "2i", 0.2762, 0.8088, 0.2848], ["Mg", "2i", 0.3839, 0.4574, 0.1097], ["H", "2i", 0.1775, 0.875, 0.8064], ["H", "2i", 0.3657, 0.4192, 0.5621], ["P", "2i", 0.0891, 0.5815, 0.8281], ["P", "2i", 0.2276, 0.1465, 0.777], ["P", "2i", 0.4104, 0.2328, 0.372], ["O", "2i", 0.0193, 0.1762, 0.6622], ["O", "2i", 0.059, 0.5456, 0.6536], ["O", "2i", 0.1094, 0.7866, 0.9048], ["O", "2i", 0.1236, 0.5398, 0.1641], ["O", "2i", 0.2006, 0.9321, 0.7211], ["O", "2i", 0.2211, 0.1879, 0.9438], ["O", "2i", 0.2621, 0.05, 0.2408], ["O", "2i", 0.2672, 0.2976, 0.4753], ["O", "2i", 0.3073, 0.5382, 0.9144], ["O", "2i", 0.379, 0.7886, 0.5079], ["O", "2i", 0.4525, 0.2431, 0.7705], ["O", "2i", 0.4744, 0.385, 0.3078]], "relaxed_in": "r²SCAN", "starting_structure": "a measured one from the Crystallography Open Database"}, "values": {"mean_charges_e": {"Mg": 1.78, "H": 0.66, "P": 3.89, "O": -1.6}, "charges_of_unlike_sites_e": {"O1": -1.63, "O2": -1.63, "O3": -1.58, "O4": -1.64, "O5": -1.53, "O6": -1.63, "O7": -1.63, "O8": -1.5, "O9": -1.63, "O10": -1.64, "O11": -1.62, "O12": -1.58}, "mean_basin_volumes_Å3": {"Mg": 4.8, "H": 1.2, "P": 2.7, "O": 15.0}}, "ground_state": {"method": "r²SCAN", "program": "our DFT code", "energy_above_hull_meV_per_atom": 0, "magnetic_order": "none"}, "run_times": {"this_property": ["Our DFT code, r²SCAN single point with Bader charges (41 atoms, 96 k-points): 45 s on 16 vCPUs (Intel Xeon)."]}}